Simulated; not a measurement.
{"formula": "CsSiH5", "space_group": "Imma", "property": "relaxed structure and formation energy", "method": {"name": "r²SCAN", "program": "dft", "known_error": "On compounds other than oxides and halides in our tests, it missed measured formation enthalpies by 0.06 eV per atom and volumes by 1.6% on average. Its competing phases and elements may have used any of our builds. Put on one zero, their energies agreed within 0.13 meV per atom in nine of ten, but about one magnetic run in fifty ended in another state."}, "notes": ["A learned potential took the relaxation's first steps, and DFT finished it. No distortion of lower symmetry was looked for, except any that an order of spins or orbitals brings, so the crystal may be unstable against one.", "The hull is built from a list of measured and predicted phases of these elements, in the same method. Most of those were relaxed by a learned potential and then loosely by DFT, which in a few left the potential's cell as it was.", "The formation energy leaves out zero-point energy, which matters with so much hydrogen.", "A label such as H1 counts that element's sites, in the structure's order.", "The formation energy is relative to bcc Cs, diamond Si and H₂ molecules.", "Our list of phases has no other structure of this formula, so none was compared.", "The gap in r²SCAN is typically 20 to 30% too narrow, by our tests."], "structure": {"cell": {"a": 5.283, "b": 10.068, "c": 7.841}, "sites": [["Cs", "4a", 0, 0, 0], ["Si", "4e", 0, 0.25, 0.4045], ["H", "4c", 0.25, 0.25, 0.25], ["H", "8h", 0, 0.0983, 0.3736], ["H", "8i", 0.2154, 0.25, 0.5375]], "relaxed_in": "r²SCAN", "before_relaxation": {"source": "a calculated one from the Alexandria database", "space_group": "Imma", "cell": {"a": 5.317, "b": 9.879, "c": 7.49}, "sites": [["Cs", "4a", 0, 0, 0], ["Si", "4e", 0, 0.25, 0.4148], ["H", "4c", 0.25, 0.25, 0.25], ["H", "8h", 0, 0.0949, 0.3818], ["H", "8i", 0.2154, 0.25, 0.5545]]}}, "values": {"formation_energy_eV_per_atom": -0.14, "energy_above_hull_meV_per_atom": 45, "cohesive_energy_eV_per_atom": 2.57, "band_gap_eV": 2.54, "gap_is_direct": false, "least_direct_gap_eV": 2.75, "density_g_per_cm3": 2.64, "volume_Å3_per_atom": 14.9, "magnetic_order": "none", "dimensions_of_bonding": 3, "is_polar": false, "nearest_neighbours_Å": {"Si–H": 1.54, "Cs–H": 2.95}, "neighbours": {"Cs": "10 H (4 at 2.95, 4 at 2.99 and 2 at 3.09 Å)", "Si": "6 H (2 at 1.54, 2 at 1.55 and 2 at 1.79 Å) [SiH₆ octahedron, uneven bonds, angles 84 to 96°]", "H1": "2 Si at 1.79 Å (180° apart)", "H2": "1 Si at 1.55 Å and 3 Cs (2 at 2.99 and 1 at 3.09 Å)", "H3": "1 Si at 1.54 Å and 2 Cs at 2.95 Å"}, "shortest_distances_of_other_pairs_Å": {"Si–Si": 3.58, "Cs–Si": 3.72}, "lowest_mixture_of_other_formulas": [{"formula": "Cs2SiH6", "space_group": "Fm-3m", "share_of_atoms": 0.643, "formation_energy_eV_per_atom": -0.285, "structure_is_by_analogy": true}, {"formula": "SiH4", "space_group": "P2_1/c", "share_of_atoms": 0.357, "formation_energy_eV_per_atom": -0.004, "structure_is_from": "the Materials Project"}], "energy_above_that_mixture_meV_per_atom": 45}, "notes_on_the_results": {"notes": ["Through its 6 H, Si shares corners with 2 Si (Si–H–Si 180°). That count leaves out Cs.", "No moments survive from a start with parallel spins.", "The band gap is indirect, from a point near k = (0.53, 0, 0) to the zone-boundary point k = (0, 1, 0). The least direct gap lies at the zone-boundary point k = (0, 1, 0). Here k is in the reciprocal axes of the conventional cell."]}, "run_times": {"relaxation_and_ground_state": ["The learned potential PET-MAD, first guess at the structure, which DFT may not use (14 atoms): 21 s on 4 vCPUs (AMD EPYC).", "r²SCAN single point, 2 runs (14 atoms): 9 s (45 k-points, spin-polarised) and 12 s (192 k-points) on 4 vCPUs (Intel Xeon).", "r²SCAN relaxation (14 atoms, 45 k-points, 8 steps): 22 s on 4 vCPUs (Intel Xeon).", "r²SCAN single point with band energies, 2 runs (14 atoms, 45 k-points): 8 s (bands at 11 k-points) and 14 s (bands at 54 k-points) on 4 vCPUs (Intel Xeon).", "Together these used 5.7 vCPU-minutes."]}}